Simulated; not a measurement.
{"formula": "MoH2Br8", "space_group": "C2/m", "property": "band gap", "method": {"name": "HSE06, without phonons or spin–orbit coupling, but for the values that name the coupling", "program": "dft", "known_error": ""}, "notes": ["HSE06's band edges were sought on its k-mesh, at points where the ground state's bands lie at or near their edges, and where its own levels pointed to a narrower gap. So a place that symmetry doesn't fix is usually taken from those bands, and is only rough.", "The change that spin–orbit coupling makes to the gap is from HSE06 made self-consistent with it.", "Coordinates of k are in the reciprocal axes of the conventional cell."], "caution": "The crystal's structure or ground state is in some doubt; see the notes after the results.", "structure": {"cell": {"a": 11.637, "b": 7.659, "c": 8.691, "beta": 131.51}, "sites": [["Mo", "2a", 0, 0, 0], ["H", "4i", 0.2912, 0, 0.5476], ["Br", "4i", -0.0283, 0, 0.6884], ["Br", "4i", 0.4565, 0, 0.6775], ["Br", "8j", 0.1975, 0.2266, 0.1541]], "relaxed_in": "r²SCAN+rVV10", "starting_structure": "a calculated one from the Alexandria database"}, "values": {"band_gap_eV": 0.98, "gap_type": "indirect", "valence_top_at": "near k = (0, 0.17, 0)", "conduction_bottom_at": "zone-boundary point k = (0.5, 0.5, 0)", "least_direct_gap_eV": 1.09, "least_direct_gap_at": "Γ", "band_gap_with_spin_orbit_eV": 0.82, "valence_top_with_spin_orbit_at": "Γ", "least_direct_gap_with_spin_orbit_eV": 0.92}, "ground_state": {"method": "r²SCAN+rVV10", "program": "dft", "energy_above_hull_meV_per_atom": 28, "band_gap_eV": 0.53, "magnetic_order": "none"}, "notes_on_the_results": {"notes": ["The remaining notes are on the crystal's structure and ground state.", "The crystal's relaxation moved far from the starting structure."]}, "run_times": {"this_property": ["HSE06 single point with band energies, 2 runs (11 atoms, bands at 6 k-points): 10 s (16 k-points) and 34 s (60 k-points) on 16 vCPUs (Intel Xeon).", "HSE06 single point, 2 runs (11 atoms): 8 s (16 k-points) and 23 s (60 k-points) on 16 vCPUs (Intel Xeon).", "r²SCAN+SOC single point with band energies (11 atoms, 45 k-points, with a search for the band edges over many further k-points): 12 s on 16 vCPUs (Intel Xeon).", "HSE06+SOC single point with band energies (11 atoms, 16 k-points, bands at 1 k-point): 56 s on 16 vCPUs (Intel Xeon).", "r²SCAN single point, 2 runs (11 atoms): 10 s (32 k-points) and 21 s (150 k-points) on 4 vCPUs (Intel Xeon).", "r²SCAN single point with band energies (11 atoms, 72 k-points, bands at 113 k-points): 8 s on 16 vCPUs (Intel Xeon).", "r²SCAN single point with band energies (11 atoms, 72 k-points, bands at 39 k-points): 11 s on 4 vCPUs (Intel Xeon).", "Together these used 43 vCPU-minutes."]}}